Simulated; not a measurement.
{"formula": "Ca5La", "space_group": "P-62m", "property": "Bader charges", "method": {"name": "r²SCAN, with Bader's analysis of the density", "program": "our DFT code", "known_error": "In our tests on over 100 crystals, our DFT code's and VASP's mean charges of an element differed by 0.01 e in the median, and by about 0.3 e at most, in perchlorates, where our DFT code's match a calculation with all the electrons."}, "notes": ["Sites are numbered by element in the order of the structure's list, and are given only where an element's atoms differ by 0.05 e or more.", "A Bader charge is not an oxidation state: in a salt it's usually smaller, and in an alloy it also counts how the atoms share the space.", "Our own script averages the atoms' charges, and gives any maximum of the density on a bond between two like atoms of a non-metal or metalloid to those atoms.", "Electrons between the atoms, as in an electride, count as an atom's unless the density has a maximum there."], "caution": "The crystal's structure or ground state is in some doubt; see the notes after the results.", "structure": {"cell": {"a": 6.783, "c": 6.401}, "sites": [["Ca", "2c", "1/3", "2/3", 0], ["Ca", "3g", 0.3259, 0, 0.5], ["La", "1a", 0, 0, 0]], "relaxed_in": "r²SCAN", "starting_structure": "a calculated one from the Alexandria database"}, "values": {"mean_charges_e": {"Ca": 0.66, "La": -3.13}, "charges_of_unlike_sites_e": {"Ca1": 0.78, "Ca2": 0.57}, "mean_basin_volumes_Å3": {"Ca": 29.9, "La": 103.0}, "electrons_outside_the_atoms_per_formula_unit": 0.15}, "ground_state": {"method": "r²SCAN", "program": "our DFT code", "energy_above_hull_meV_per_atom": 33, "magnetic_order": "antiferromagnetic"}, "notes_on_the_results": {"notes": ["The density has maxima away from the nuclei, whose 0.15 electrons per formula unit belong to no atom.", "The remaining notes are on the crystal's structure and ground state.", "Another structure of this formula, one from Alexandria in space group P-6m2, lies 28 meV per atom below the crystal.", "Only some starts reach its moments, and DFT often gives such a metal moments that the real one lacks, so this one's may not be real."]}, "run_times": {"this_property": ["Our DFT code, r²SCAN single point with Bader charges, 2 runs (12 atoms, 256 k-points, spin-polarised): 69 s to 3.3 min each on 16 vCPUs (Intel Xeon)."]}}